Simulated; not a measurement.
{"formula": "ScMnAsO", "space_group": "P4/nmm", "property": "effective masses", "method": {"name": "r²SCAN without spin–orbit coupling or phonons, as the bare bands' conductivity masses, averaged over each edge's carriers at 300 K", "program": "The DFT code and BoltzTraP2 26.3.1", "known_error": "We have no test on magnets, whose masses depend strongly on the functional."}, "notes": ["A carrier's mass is the harmonic mean over directions.", "The distance to the next band is the least at one k-point, among the states within 0.1 eV of the edge.", "The moments are held in their order, which a real crystal may have lost at 300 K. Another order, even of nearly the same energy, can halve or double a heavy mass.", "The remaining notes are on the crystal's structure and ground state.", "r²SCAN can choose the wrong magnetic order, or give one to a crystal that really has none."], "caution": "Some of these results are doubtful; see the notes after them.", "values": {"electron_mass_mₑ": 2.4, "electron_masses_by_direction_mₑ": {"in the ab plane": 2.8, "along c": 1.9}, "electron_density_of_states_mass_mₑ": 4.3, "effective_density_of_conduction_states_at_300_K_per_cm3": 2.2e+20, "conduction_bottom_at": "M", "distance_to_the_next_conduction_band_of_its_spin_eV": 0.0, "hole_mass_mₑ": 0.73, "hole_masses_by_direction_mₑ": {"in the ab plane": 0.49, "along c": 26}, "hole_density_of_states_mass_mₑ": 3.6, "effective_density_of_valence_states_at_300_K_per_cm3": 1.7e+20, "valence_top_at": "Γ", "distance_to_the_next_valence_band_of_its_spin_eV": 0.0}, "structure": {"origin_choice": 2, "cell": {"a": 3.8, "c": 8.543}, "sites": [["Sc", "2c", 0.25, 0.25, 0.3907], ["Mn", "2a", 0.75, 0.25, 0], ["As", "2c", 0.25, 0.25, 0.8108], ["O", "2b", 0.75, 0.25, 0.5]], "relaxed_in": "r²SCAN", "starting_structure": "a calculated one from the Open Quantum Materials Database"}, "ground_state": {"method": "r²SCAN", "program": "dft", "energy_above_hull_meV_per_atom": 99, "magnetic_order": "antiferromagnetic"}, "notes_on_the_results": {"notes": ["Two bands of one spin meet at the conduction bottom, to within 5 meV.", "Two bands of one spin meet at the valence top, to within 5 meV.", "The gap of these bands, 0.41 eV, is well under HSE06's, 0.96, but HSE06 can overstate the gaps of such compounds, so either may be the nearer.", "The real crystal may be a metal, without these band edges.", "The remaining notes are on the crystal's structure and ground state.", "Without a U, the gap in r²SCAN of a compound with moments on an open d shell can be several times too narrow."]}, "run_times": {"this_property": ["r²SCAN single point with band energies, 2 runs (8 atoms, 294 k-points, spin-polarised): 14 s (bands at 1 k-point) and 30 s (bands at 56 k-points) on 4 vCPUs (AMD EPYC).", "r²SCAN single point with band energies, 5 runs (8 atoms, 294 k-points, spin-polarised): from 13 s (bands at 250 k-points) to 19 s (bands at 320 k-points) on 16 vCPUs (AMD EPYC), summing to 80 s.", "BoltzTraP2, band interpolation and Boltzmann transport (8 atoms, 12 bands, 733 irreducible k-points): 38 s on 4 vCPUs (AMD EPYC).", "Together these used 27 vCPU-minutes."]}}